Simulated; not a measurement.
{"formula": "Sr4RuO6", "space_group": "R-3c", "property": "electronic permittivity and Born charges", "method": {"name": "HSE06 perturbation theory, with the ions held, on the structure from r²SCAN, in its magnetic order", "program": "dft", "known_error": "In our tests of HSE06 on 15 magnetic insulators, beside four in which it gave no value or didn't finish, the electronic permittivity was typically 6% from the measured one, and no crystal's mean error was much over 10%, except in two compounds of Eu, whose values were 20 and 51% too high, but no tested crystal had a moment on a 4d or 5d metal."}, "notes": ["The indices and the reflectance, at normal incidence, hold well below the gap and above the vibrations, and the polarisability is by Clausius and Mossotti's relation. A single permittivity is a mean over directions, and the single index and the reflectance follow from the mean electronic permittivity. The principal indices are listed lowest first, and the birefringence is their spread.", "Tensors have x along a and y in the plane of a and b, and a Born tensor is that of the atom at its site's listed position, with a row for each direction of the field. An element's sites are numbered in the structure's order.", "The structure's stability wasn't tested in HSE06.", "The remaining notes are on the crystal's structure and ground state.", "r²SCAN can choose the wrong magnetic order, or give one to a crystal that really has none."], "caution": "Some of these results are doubtful; see the notes after them.", "values": {"electronic_permittivity": 4.12, "refractive_index": 2.03, "principal_refractive_indices": [2.011, 2.011, 2.07], "birefringence": 0.058, "reflectance_below_the_gap": 0.116, "electronic_polarisability_Å3_per_formula_unit": 19.8, "electronic_permittivity_tensor": [[4.04, 0, 0], [0, 4.04, 0], [0, 0, 4.28]], "born_charges_e": [{"site": "Sr1", "mean": 2.46, "tensor": [[1.68, 0, 0], [0, 1.68, 0], [0, 0, 4.02]]}, {"site": "Sr2", "mean": 2.58, "tensor": [[2.46, 0, 0], [0, 2.92, 0.53], [0, 0.42, 2.35]]}, {"site": "Ru", "mean": 3.71, "tensor": [[3.85, 0.02, 0], [-0.02, 3.85, 0], [0, 0, 3.44]]}, {"site": "O", "mean": -2.32, "tensor": [[-1.91, 0.44, -0.34], [0.34, -2.62, 0.74], [-0.31, 0.7, -2.42]]}]}, "structure": {"cell": {"a": 9.791, "c": 11.759}, "sites": [["Sr", "6a", 0, 0, 0.25], ["Sr", "18e", 0.3639, 0, 0.25], ["Ru", "6b", 0, 0, 0], ["O", "36f", 0.0275, 0.1842, 0.4018]], "relaxed_in": "r²SCAN", "starting_structure": "a calculated one from the Alexandria database"}, "ground_state": {"method": "r²SCAN", "program": "dft", "energy_above_hull_meV_per_atom": 0, "magnetic_order": "antiferromagnetic"}, "notes_on_the_results": {"notes": ["Where the gap without exact exchange is narrow or closed, as it is here, HSE06's electronic permittivity can be far off.", "The remaining notes are on the crystal's structure and ground state.", "Without a U, the gap in r²SCAN of a compound with moments on an open d shell can be several times too narrow.", "The ground state leaves out spin–orbit coupling, which is strong on Ru, and can change or remove the moments, and with them the order and any gap."]}, "run_times": {"this_property": ["HSE06 single point (22 atoms, 32 k-points, spin-polarised): 7.2 min on 16 vCPUs (Intel Xeon).", "HSE06 DFPT permittivity and Born charges with their ground state (22 atoms, 32 k-points, spin-polarised): 27 min on 32 vCPUs (Intel Xeon).", "Together these used 16 vCPU-hours."]}}